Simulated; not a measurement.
{"material": "amorphous Si₇₈Zr₂₂ oxynitride with 21% N", "nominal_atomic_percent": {"N": 13.53, "O": 50.89, "Si": 27.76, "Zr": 7.83}, "how_its_cells_were_made": "The learned potential PET-MAD-S 1.6 cooled 6 melts of about 103 atoms (starting temperature 4000 to 4500 K) at 88 to 98 K/ps, with its pressure corrected to DFT's, to 45% of their starting temperature, and then to 300 K in a few ps. VASP, in r²SCAN+rVV10 without spin, then relaxed each glass's atoms and volume at 0 K. Springs kept the hot anions from pairing. So fast a quench leaves more disorder than a real glass has, and the composition may really crystallise or unmix.", "cells": 6, "density": {"method": "The volume that VASP's r²SCAN+rVV10 gave after the learned potential's quench.", "known_error": "It was 4% from the measured density (root mean square) in 45 oxide glasses and dense films.", "g_per_cm3": 3.2}, "thermal_conductivity": {"method": "Calculated by the harmonic theory of Allen and Feldman, in r²SCAN+rVV10 without spin, by our plane-wave PAW DFT code. That relaxed each cell's atoms again at its volume, to 0.003 eV/Å, and found its force constants by perturbation theory, at 500 eV and Γ. They were interpolated to 4×4×4 wavevectors, with the long-ranged forces of the Born charges. A mode's diffusivity sums its couplings to the others by the heat flux, and we gave that sum's delta function a Gaussian's standard deviation of 1.4 to 1.5 meV, which is four spacings of the lower half of the modes. The modes have Bose–Einstein statistics, and the structure is frozen at every temperature. Anharmonicity, the long free paths of sound waves, any electrons' heat and a film's interfaces are left out.", "known_error": "It usually reads low, and it failed its check on films. For about 55 bulk oxide glasses at room temperature, it gave a median 0.8 of the measured value, and 0.65 to 1.1 for eight in ten. About a quarter of those were measured as diffusivities, which we multiplied by our own heat capacities. For 19 oxide and nitride films the median was 0.8 too, but that range was 0.5 to 1.6, and it predicted the changes between one laboratory's films no better than assuming none. In–Zn and In–Ga–Zn oxides read 0.45 to 0.75, and no oxide of Hf or Zr could be checked. Other temperatures are nearly unchecked, and the cold values can be much lower still, as Si₃N₄'s was at 100 K.", "numerical_tests": "In tests on three to fourteen oxide cells each, other k-points, a higher cutoff or HSE06 moved the value at 300 K by under 2%. Twice the atoms moved Al₂O₃'s by 2%, and SiO₂'s by −1 ± 8%. VASP's force constants, with our own sum, agreed within 3% in two cells.", "at_300_k_w_per_m_k": 0.85, "its_standard_error_over_the_cells": 0.01, "by_cell_at_300_k_w_per_m_k": {"1": 0.89, "2": 0.805, "3": 0.889, "4": 0.858, "5": 0.813, "6": 0.848}, "thermal_diffusivity_at_300_k_mm2_per_s": 0.432, "by_temperature_w_per_m_k": {"100 K": 0.4, "150 K": 0.569, "200 K": 0.691, "250 K": 0.782, "300 K": 0.85, "400 K": 0.946, "500 K": 1.01, "600 K": 1.05}}, "minimum_thermal_conductivity": {"method": "Cahill and Pohl's formula, for comparison, with the speeds of sound from Voigt's averages of VASP's r²SCAN+rVV10 elastic constants. For those a learned potential proposed how the ions follow a strain.", "known_error": "For about 75 oxides and nitrides, the value at 300 K was a median 1.0 times the measured one, and 0.7 to 1.6 for eight in ten. Such cells' Young's moduli average about a fifth under the measured ones, so the speeds are probably a tenth low.", "longitudinal_and_transverse_speeds_km_per_s": [6.2, 3.54], "at_300_k_w_per_m_k": 1.1, "at_high_temperature_w_per_m_k": 1.3}, "thermodynamics": {"method": "Our harmonic sums over the same r²SCAN+rVV10 modes of our DFT code, at constant volume.", "known_error": "They weren't checked against measurements. They leave out anharmonicity, expansion, the glass transition and the configurational entropy.", "heat_capacity_j_per_g_k": {"100 K": 0.21, "150 K": 0.339, "200 K": 0.449, "250 K": 0.54, "300 K": 0.615, "400 K": 0.728, "500 K": 0.802, "600 K": 0.851}, "vibrational_entropy_at_300_k_j_per_k_and_mole_of_atoms": 14.1, "zero_point_energy_mev_per_atom": 98.2}, "vibrations": {"method": "Our sums over the same harmonic r²SCAN+rVV10 modes and Allen–Feldman diffusivities of our DFT code, with the cells pooled. A participation ratio is 1 where all atoms share a mode's energy equally.", "known_error": "They weren't checked against measurements. In four cells of various glasses, VASP's wavenumbers agreed within about 5 cm⁻¹ (root mean square). So small a cell describes the lowest band poorly, and overstates a localised mode's participation ratio.", "columns": ["per cent of the modes", "their mean diffusivity in mm²/s", "per cent of the conductivity at 300 K", "their mean participation ratio at Γ", "per cent of the infrared intensity at Γ, by the Born charges of every cell"], "by_wavenumber_per_cm": {"0 to 100": [4.7, 0.865, 15.2, 0.28, 0.2], "100 to 200": [12.3, 0.616, 27.3, 0.39, 1.2], "200 to 300": [13.2, 0.459, 20.4, 0.44, 3.0], "300 to 400": [13.1, 0.379, 14.8, 0.45, 5.3], "400 to 500": [11.5, 0.325, 9.8, 0.42, 10.2], "500 to 600": [8.1, 0.26, 4.6, 0.35, 6.5], "600 to 700": [6.0, 0.213, 2.3, 0.27, 6.5], "700 to 800": [6.6, 0.211, 2.0, 0.25, 8.4], "800 to 900": [6.1, 0.161, 1.1, 0.19, 13.7], "900 to 1000": [6.9, 0.187, 1.1, 0.18, 21.9], "1000 to 1100": [6.5, 0.249, 1.0, 0.19, 14.9], "1100 to 1200": [4.2, 0.261, 0.5, 0.12, 7.3], "1200 to 1300": [0.8, 0.081, 0.0, 0.03, 1.1]}}, "dielectric_response": {"method": "Perturbation theory in r²SCAN+rVV10 by our DFT code, on a shifted 2×2×2 mesh, with the ions' part from the harmonic modes at Γ. One soft mode can dominate that part in a cell, so these are medians over every cell.", "known_error": "These weren't themselves checked against measurements. In 356 oxide cells both constants were a median 2% above those of a method in VASP, whose static constant erred by about 25% against measured oxides. That one was 1.6 to 1.8 times too high for five of nine films with much La or Zr, and only 0.4 to 0.6 of the four highest measured constants, those of Nb₂O₅, SrTa₂O₆, LaLuO₃ and a bismuth borate.", "electronic_dielectric_constant": 3.1, "static_dielectric_constant": 7.85, "mean_born_charges_e": {"N": -2.26, "O": -1.92, "Si": 3.34, "Zr": 4.48}}, "run_times": ["r²SCAN+rVV10 relaxation, perturbation theory with a field and Allen–Feldman sums in our DFT code, 6 runs (101 to 104 atoms): 465 to 556 s each on 16 vCPUs (AMD EPYC)."]}